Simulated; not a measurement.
{"formula": "CsKNp2O7", "space_group": "P4/mmm", "property": "altermagnetism and spin splitting", "method": {"name": "r²SCAN+U (U = 1 eV on Np)", "program": "dft", "known_error": "Its classing of a given order agreed with a second analysis for all 137 antiferromagnets in our tests, so it is as sure as the calculated order and structure."}, "notes": ["The values leave out spin–orbit coupling.", "The remaining notes are on the crystal's structure and ground state.", "The moments on neptunium are the spins alone, without the orbital moment, which opposes the spin and is usually as large or larger. The real moments on neptunium, and their order, may be quite different, or they may vanish.", "With spin–orbit coupling a gap in r²SCAN+U is usually too narrow, so it needn't be nearer the real one than the gap without.", "r²SCAN+U can choose the wrong magnetic order, or give one to a crystal that really has none."], "values": {"is_altermagnet": false, "largest_spin_moment_within_a_sphere_μB": 0.99}, "structure": {"cell": {"a": 4.229, "c": 10.778}, "sites": [["Cs", "1a", 0, 0, 0], ["K", "1b", 0, 0, 0.5], ["Np", "2h", 0.5, 0.5, 0.305], ["O", "1d", 0.5, 0.5, 0.5], ["O", "2h", 0.5, 0.5, 0.1329], ["O", "4i", 0, 0.5, 0.3149]], "relaxed_in": "r²SCAN+U (U = 1 eV on Np)", "starting_structure": "a calculated one from the Alexandria database"}, "ground_state": {"method": "r²SCAN+U", "program": "dft", "energy_above_hull_meV_per_atom": 35, "magnetic_order": "antiferromagnetic"}, "notes_on_the_results": {"notes": ["In the calculated order, spins are opposed in all of the Np–Np pairs at 4.20 Å and in all at 4.23 Å. The real crystal's pattern can be another.", "It isn't an altermagnet, since a translation takes one spin's atoms to the other's, which makes the two spins' bands the same at every k-point. None of the orders that were searched is one."]}}